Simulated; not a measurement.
{"formula": "IrPtSn2", "space_group": "Pmma", "property": "orbital make-up of the electronic states", "method": {"name": "r²SCAN, with Löwdin's projections of the states", "program": "our DFT code", "known_error": "In our tests on 61 crystals, our DFT code and VASP agreed within 0.05 eV on a centre and 1 point on a share nine times in ten, but another choice of orbitals often changes a share by 10 to 60% of itself, and typically moves a centre by 0.1 eV, or by 0.3 for an early metal's d and 0.7 for a metal's p."}, "notes": ["Our DFT code projects the states on free atoms' orbitals, made orthogonal by Löwdin's method, and our own script averages over energy, so counts and shares are approximate.", "A shell's centre is the mean energy of the middle 80% of its filled states, over all its element's atoms, and its marks are the means around their 10% and 90% points. Its count includes its share of the bonds, so a formally empty shell has one too.", "Energies are from the Fermi level, and states are counted down to −12 eV, or −17 for Sn 5s and Sn 5p. A shell may have gaps between its marks, so its centre is a mean and needn't be a level. Weight in a distant band can pull a mark far out, and the centre too.", "Densities of states are of both spins, and are converged to about 5%, except beside narrow peaks and in dips. Those at the Fermi level are averaged over about 0.1 eV, so beside a steep edge they take in its tail.", "The rest of the states lies in shells that aren't named, such as most elements' outer s, or in no orbital, as between the atoms. Most metals' empty p shells aren't projected on, so their neighbours' counts and shares take in part of that weight.", "These states are calculated without spin–orbit coupling, which would split Ir 5d, Pt 5d and Sn 5p."], "values": {"filled_shells": {"Pt 5d": {"electrons_per_atom": 9.0, "centre_eV": -3.7, "lower_mark_eV": -5.7, "upper_mark_eV": -2.1}, "Ir 5d": {"electrons_per_atom": 8.2, "centre_eV": -2.72, "lower_mark_eV": -5.2, "upper_mark_eV": -0.8}, "Sn 5s": {"electrons_per_atom": 1.4, "centre_eV": -7.82, "lower_mark_eV": -10.0, "upper_mark_eV": -2.7}, "Sn 5p": {"electrons_per_atom": 2.5, "centre_eV": -3.82, "lower_mark_eV": -7.2, "upper_mark_eV": -0.9}}, "states_at_the_fermi_level_per_eV_per_atom": 0.37, "mean_states_per_eV_per_atom_in_ranges_from_the_fermi_level": {"−1.5 to 0 eV": 0.52, "−0.3 to 0 eV": 0.41, "0 to 0.3 eV": 0.38, "0 to 1.5 eV": 0.36}, "shares_at_the_fermi_level_percent": {"Sn 5p": 42, "Ir 5d": 30, "Pt 5d": 14, "Sn 5s": 7, "the rest": 7}, "states_at_the_fermi_level_per_eV_per_atom_of_its_element": {"Pt 5d": 0.21, "Ir 5d": 0.44, "Sn 5s": 0.051, "Sn 5p": 0.3}}, "structure": {"cell": {"a": 5.554, "b": 4.063, "c": 7.045}, "sites": [["Ir", "2a", 0, 0, 0], ["Pt", "2d", 0, 0.5, 0.5], ["Sn", "2e", 0.25, 0, 0.3259], ["Sn", "2f", 0.25, 0.5, 0.8413]], "relaxed_in": "r²SCAN", "starting_structure": "a guess, made by putting other elements into a known structure and scaling its cell"}, "ground_state": {"method": "r²SCAN", "program": "our DFT code", "energy_above_hull_meV_per_atom": 7, "magnetic_order": "none"}, "notes_on_the_results": {"notes": ["Within 1.5 eV of the Fermi level the density of states, per eV and atom and averaged over about 0.1 eV, is highest (0.73) at −0.75 eV. Within 1.5 eV of the Fermi level it is lowest (0.31) at +0.85 eV.", "The remaining notes are on the crystal's structure and ground state.", "The crystal's relaxation began in space group Pmc2_1 with 8 atoms in the primitive cell, and ended within 0.03 Å of the higher symmetry of space group Pmma.", "The crystal lies 7 meV per atom above another structure of this formula, one from OQMD in space group P-3m1."]}, "run_times": {"this_property": ["Our DFT code, r²SCAN single point with density of states (8 atoms, 315 k-points, 1,920-point k-mesh for the density of states): 14 s on 16 vCPUs (AMD EPYC)."]}}